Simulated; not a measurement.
{"formula": "Y5ScAg4", "space_group": "P4/mmm", "property": "Bader charges", "method": {"name": "r²SCAN, with Bader's analysis of the density", "program": "our DFT code", "known_error": "In our tests on over 100 crystals, our DFT code's and VASP's mean charges of an element differed by 0.01 e in the median, and by about 0.3 e at most, in perchlorates, where our DFT code's match a calculation with all the electrons."}, "notes": ["Sites are numbered by element in the order of the structure's list, and are given only where an element's atoms differ by 0.05 e or more.", "A Bader charge is not an oxidation state: in a salt it's usually smaller, and in an alloy it also counts how the atoms share the space.", "Our own script averages the atoms' charges, and gives any maximum of the density on a bond between two like atoms of a non-metal or metalloid to those atoms.", "The remaining notes are on the crystal's structure and ground state.", "r²SCAN can give a metal moments that are too large, or that the real one lacks, and can choose the wrong order."], "caution": "Some of these results are doubtful; see the notes after them.", "structure": {"cell": {"a": 3.596, "c": 19.387}, "sites": [["Y", "1a", 0, 0, 0], ["Y", "2g", 0, 0, 0.1889], ["Y", "2g", 0, 0, 0.3781], ["Sc", "1d", 0.5, 0.5, 0.5], ["Ag", "2h", 0.5, 0.5, 0.0936], ["Ag", "2h", 0.5, 0.5, 0.2852]], "relaxed_in": "r²SCAN", "starting_structure": "a calculated one from the Alexandria database"}, "values": {"mean_charges_e": null}, "ground_state": {"method": "r²SCAN", "program": "our DFT code", "energy_above_hull_meV_per_atom": 24, "magnetic_order": "antiferromagnetic"}, "notes_on_the_results": {"notes": ["A run for this analysis departs from the ground state's: a moment differs by 0.73 μB. So one of the two isn't converged, or they are in different states. For that reason its figures, which follow, don't count as the crystal's values.", "Bader charges, in e, as each element's mean: Y +1.39, Sc −0.43 and Ag −1.63.", "Where an element's atoms differ, their charges by site are: Y1 +1.59, Y2 +1.60, Y3 +1.09, Ag1 −1.60 and Ag2 −1.67.", "The atoms' regions have mean volumes, in Å³, of: Y 19.0, Sc 32.2 and Ag 30.8."]}, "run_times": {"this_property": ["Our DFT code, r²SCAN single point with Bader charges, 2 runs (20 atoms, 196 k-points, spin-polarised): 75 s to 1.7 min each on 16 vCPUs (AMD EPYC)."]}}